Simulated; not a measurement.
{"formula": "ZnWN2", "space_group": "P6_3/mmc", "property": "band gap under pressure", "method": {"name": "r²SCAN, from cells of slightly less and more volume with the shape and atoms relaxed, at 0 K", "program": "dft", "known_error": "In our tests of r²SCAN on nine mostly stiff crystals without moments, the gap's dE/d ln V was on average 1.0 eV from the measured one and its dE/dP 7 meV per GPa, though a soft crystal's error per GPa can be many times that."}, "notes": ["The slopes leave out spin–orbit coupling, which can change them."], "caution": "The crystal's structure or ground state is in some doubt; see the notes after the results.", "values": {"gap_slope_with_pressure_meV_per_GPa": 14.2, "gap_slope_with_log_volume_eV": -4.08, "least_direct_gap_slope_with_log_volume_eV": -4.2, "hydrostatic_bulk_modulus_GPa": 288}, "structure": {"cell": {"a": 2.904, "c": 10.768}, "sites": [["Zn", "2a", 0, 0, 0], ["W", "2c", "1/3", "2/3", 0.25], ["N", "4f", "1/3", "2/3", 0.6294]], "relaxed_in": "r²SCAN", "starting_structure": "a calculated one from the Open Quantum Materials Database"}, "ground_state": {"method": "r²SCAN", "program": "dft", "energy_above_hull_meV_per_atom": 35, "band_gap_eV": 0.5, "band_gap_with_spin_orbit_eV": 0.49, "magnetic_order": "none"}, "notes_on_the_results": {"notes": ["With 2% less and more volume (steps of 0.02 in ln V), and the shape and atoms relaxed, the pressure changes by +6.02 and −5.49 GPa, which is a bulk modulus of 288 GPa. Each 1% of volume changes a by 0.30% and c by 0.41%.", "The r²SCAN gap changes by +80 meV when squeezed and by −83 meV when stretched, so dE/d ln V is −4.08 eV and dE/dP is 14.2 meV per GPa.", "The least direct gap changes by +82 meV when squeezed and by −86 meV when stretched, so its dE/d ln V is −4.20 eV and its dE/dP is 14.6 meV per GPa.", "The remaining notes are on the crystal's structure and ground state.", "Another structure of this formula, one built by analogy with a form of ZnMoN₂, in space group P6_3mc, lies 24 meV per atom below the crystal.", "In r²SCAN, a gap as narrow as this crystal's is often half the real one, or less."]}, "run_times": {"this_property": ["r²SCAN relaxation in a fixed cell, 5 runs (8 atoms, 676 k-points): from 9 s (1 step) to 15 s (3 steps) on 4 vCPUs (AMD EPYC), summing to 62 s.", "r²SCAN single point with band energies, 3 runs (8 atoms, 363 k-points, bands at 49 k-points): 5 to 6 s each on 4 vCPUs (AMD EPYC), summing to 17 s.", "Together these used 5.3 vCPU-minutes."]}}